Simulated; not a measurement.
{"formula": "Sc2Ti2BiSb", "space_group": "I4mm", "property": "relaxed structure and formation energy", "method": {"name": "r²SCAN", "program": "our DFT code", "known_error": "On compounds other than oxides and halides in our tests, it missed measured formation enthalpies by 0.06 eV per atom and volumes by 1.6% on average. Its competing phases and elements may have used any of our builds. Put on one zero, their energies agreed within 0.13 meV per atom in nine of ten, but about one magnetic run in fifty ended in another state."}, "notes": ["A learned potential took the relaxation's first steps, and DFT finished it. No distortion of lower symmetry was looked for, except any that an order of spins or orbitals brings, so the crystal may be unstable against one.", "The values with spin–orbit coupling rest on a further run, with no atom moved and the spins started along c. All the others leave it out. In our tests on six compounds, our DFT code and VASP differed by 0.01 eV per atom on average in the coupling's effect on the formation energy.", "The hull is built from a list of measured and predicted phases of these elements, in the same method. Most of those were relaxed by a learned potential and then loosely by DFT, which in a few left the potential's cell as it was.", "In our tests the cohesive energies of 22 transition metals missed by 0.4 eV per atom on average, and a compound carries its elements' errors in proportion.", "Without spin–orbit coupling, which lowers free atoms of Tl, Pb, Bi and Po, the cohesive energy is too high.", "The states at the Fermi level are averaged over about 0.1 eV.", "A label such as Sc1 counts that element's sites, in the structure's order.", "Our list of phases has no other structure of this formula, so none was compared.", "r²SCAN can give a metal moments that are too large, or that the real one lacks, and can choose the wrong order."], "caution": "Some of these results are doubtful; see the notes after them.", "values": {"formation_energy_eV_per_atom": -0.66, "energy_above_hull_meV_per_atom": 47, "cohesive_energy_eV_per_atom": 4.37, "band_gap_eV": 0.0, "states_at_fermi_level_per_eV_per_atom": 0.64, "unenhanced_sommerfeld_coefficient_mJ_per_K2_per_mol_of_atoms": 1.5, "density_g_per_cm3": 6.51, "volume_Å3_per_atom": 21.95, "magnetic_order": "antiferromagnetic", "kind_of_order_is_decided_in_this_method": true, "net_moment_μB_per_formula_unit": 0.0, "formation_energy_with_spin_orbit_eV_per_atom": -0.644, "band_gap_with_spin_orbit_eV": 0.0, "states_at_fermi_level_with_spin_orbit_per_eV_per_atom": 0.64, "dimensions_of_bonding": 3, "is_polar": true, "nearest_neighbours_Å": {"Ti–Sb": 2.91, "Sc–Sb": 2.96, "Sc–Bi": 2.98}, "neighbours": {"Sc1": "4 Sb at 2.97 Å, 1 Bi at 3.01 Å and 4 Ti at 3.27 Å", "Sc2": "1 Sb at 2.96 Å, 4 Bi at 2.98 Å and 4 Ti at 3.38 Å", "Ti": "2 Sb at 2.91 Å, 4 Ti at 2.93 Å, 2 Bi at 2.98 Å and 4 Sc (2 at 3.27 and 2 at 3.38 Å) [cuboctahedron]", "Bi": "5 Sc (4 at 2.98 and 1 at 3.01 Å) and 4 Ti at 2.98 Å", "Sb": "4 Ti at 2.91 Å and 5 Sc (1 at 2.96 and 4 at 2.97 Å)"}, "shortest_distances_of_other_pairs_Å": {"Sc–Sc": 3.84}, "lowest_mixture_of_other_formulas": [{"formula": "ScTi2Sb", "space_group": "Cmcm", "share_of_atoms": 0.667, "formation_energy_eV_per_atom": -0.636, "structure_is_by_analogy": true}, {"formula": "ScBi", "space_group": "P6_3/mmc", "share_of_atoms": 0.333, "formation_energy_eV_per_atom": -0.85, "structure_is_from": "our own calculations"}], "energy_above_that_mixture_meV_per_atom": 47}, "structure": {"cell": {"a": 4.141, "c": 15.357}, "sites": [["Sc", "2a", 0, 0, 0], ["Sc", "2a", 0, 0, 0.3383], ["Ti", "4b", 0, 0.5, 0.1645], ["Bi", "2a", 0, 0, 0.8041], ["Sb", "2a", 0, 0, 0.5312]], "relaxed_in": "r²SCAN", "before_relaxation": {"source": "a calculated one from the Open Quantum Materials Database", "space_group": "I4mm", "cell": {"a": 4.076, "c": 15.571}, "sites": [["Sc", "2a", 0, 0, 0], ["Sc", "2a", 0, 0, 0.3458], ["Ti", "4b", 0, 0.5, 0.1665], ["Bi", "2a", 0, 0, 0.8042], ["Sb", "2a", 0, 0, 0.5361]]}}, "notes_on_the_results": {"notes": ["The formation energy is relative to hcp Sc (ferromagnetic in r²SCAN, unlike the real metal; the moments lower that metal by about 40 meV per Sc atom), ω-Ti (lower in r²SCAN than its usual form), rhombohedral Bi and rhombohedral Sb.", "In its magnetic order, a distortion strains the crystal by up to 0.3%, which is averaged out in the structure that is given."]}, "run_times": {"relaxation_and_ground_state": ["The learned potential PET-MAD, first guess at the structure, which DFT may not use (6 atoms): 9 s on 4 vCPUs (AMD EPYC).", "Our DFT code, r²SCAN single point, 9 runs: from 10 s (6 atoms, 64 k-points, spin-polarised) to 41 s (6 atoms, 800 k-points, spin-polarised) on 4 vCPUs (AMD EPYC), summing to 3.7 min.", "Our DFT code, r²SCAN single point, 7 runs (spin-polarised): from 11 s (12 atoms, 200 k-points, light settings) to 69 s (24 atoms, 144 k-points, light settings) on 16 vCPUs (AMD EPYC), summing to 4.4 min.", "Our DFT code, r²SCAN relaxation, 2 runs (spin-polarised, 5 steps): 15 s (6 atoms, 400 k-points) and 39 s (12 atoms, 160 k-points) on 16 vCPUs (AMD EPYC).", "Our DFT code, r²SCAN single point with band energies (12 atoms, 420 k-points, bands at 168 k-points, spin-polarised): 80 s on 16 vCPUs (AMD EPYC).", "Our DFT code, r²SCAN single point with density of states (12 atoms, 72 k-points, 576-point k-mesh for the density of states, spin-polarised): 26 s on 16 vCPUs (AMD EPYC).", "Our DFT code, r²SCAN+SOC single point with density of states (12 atoms, 72 k-points, 576-point k-mesh for the density of states): 53 s on 16 vCPUs (AMD EPYC).", "Together these used 2.4 vCPU-hours."]}}